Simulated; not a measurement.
{"formula": "Ca2ScAlS5", "space_group": "Cmc2_1", "property": "Bader charges", "method": {"name": "r²SCAN, with Bader's analysis of the density", "program": "our DFT code", "known_error": "In our tests on over 100 crystals, our DFT code's and VASP's mean charges of an element differed by 0.01 e in the median, and by about 0.3 e at most, in perchlorates, where our DFT code's match a calculation with all the electrons."}, "notes": ["Sites are numbered by element in the order of the structure's list, and are given only where an element's atoms differ by 0.05 e or more.", "A Bader charge is not an oxidation state: in a salt it's usually smaller, and in an alloy it also counts how the atoms share the space.", "Our own script averages the atoms' charges, and gives any maximum of the density on a bond between two like atoms of a non-metal or metalloid to those atoms.", "The remaining notes are on the crystal's structure and ground state.", "The gap in r²SCAN is typically 20 to 30% too narrow, by our tests."], "structure": {"cell": {"a": 3.767, "b": 16.714, "c": 12.063}, "sites": [["Ca", "4a", 0, 0.1108, 0], ["Ca", "4a", 0, 0.131, 0.3512], ["Sc", "4a", 0, 0.2111, 0.6424], ["Al", "4a", 0, 0.4412, 0.2402], ["S", "4a", 0, 0.0476, 0.6347], ["S", "4a", 0, 0.2879, 0.9995], ["S", "4a", 0, 0.311, 0.2926], ["S", "4a", 0, 0.3583, 0.6694], ["S", "4a", 0, 0.4973, 0.9006]], "relaxed_in": "r²SCAN", "starting_structure": "a calculated one from the Alexandria database"}, "values": {"mean_charges_e": {"Ca": 1.55, "Sc": 1.87, "Al": 2.35, "S": -1.47}, "charges_of_unlike_sites_e": {"S1": -1.55, "S2": -1.36, "S3": -1.48, "S4": -1.4, "S5": -1.54}, "mean_basin_volumes_Å3": {"Ca": 13.7, "Sc": 10.1, "Al": 5.0, "S": 29.5}}, "ground_state": {"method": "r²SCAN", "program": "our DFT code", "energy_above_hull_meV_per_atom": 28, "magnetic_order": "none"}, "run_times": {"this_property": ["Our DFT code, r²SCAN single point with Bader charges (18 atoms, 120 k-points): 34 s on 4 vCPUs (AMD EPYC)."]}}